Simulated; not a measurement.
{"formula": "Sr(BF4)2", "space_group": "P-3m1", "property": "one free layer's structure and bands, and the energy to peel it off the crystal", "method": {"name": "r²SCAN+rVV10, with HSE06 for the gap that is marked so", "program": "dft", "known_error": "In our tests its exfoliation energies lay within the wide scatter of measurements for three crystals and 35% under the one measurement for a fourth, the gaps of 11 monolayers were on average a fifth narrower than tunnelling spectra give on a substrate (which itself narrows them), and the ionisation energies of three dichalcogenides were within 0.15 eV of the usual values on a substrate, so that with the narrow gaps their affinities came out 0.4 to 0.6 eV too large, while wide-gap BN's ionisation energy was 1.5 eV too small. Those tests were all without HSE06."}, "notes": ["Energies are for each Å² that the layer has in the crystal.", "The layer's values leave out spin–orbit coupling.", "The shortest contact between the crystal's layers is F–F.", "The layer was relaxed with about 14 Å of vacuum between its images, keeping its symmetry, and wasn't tested for distortions or unstable vibrations. Its cell is converged to about 0.3% by its stress, with any steps made between relaxations in fixed cells.", "The space group and the ground state are the bulk crystal's, as are the sizes of the errors in the later notes, though their warnings about the method hold for the layer too.", "The remaining notes are on the crystal's structure and ground state.", "The gap of a halide in r²SCAN+rVV10 is typically 25 to 35% too narrow, by our tests."], "caution": "Some of these results are doubtful; see the notes after them.", "values": {"exfoliation_energy_meV_per_Å2": 26.2, "exfoliation_energy_meV_per_atom": 69, "layer_band_gap_eV": 8.49, "layer_gap_is_direct": true, "layer_valence_top_at": "Γ", "layer_conduction_bottom_at": "Γ", "layer_band_gap_hse06_eV": 9.71, "layer_ionisation_energy_eV": 10.62, "layer_electron_affinity_eV": 2.13, "layer_magnetic_order": "none", "layer_thickness_between_outermost_nuclei_Å": 6.12, "layer_strain_when_freed_percent": 2.0, "layer_spacing_in_the_crystal_Å": 4.71, "shortest_contact_between_layers_Å": 2.9}, "structure": {"free_layer": {"layer_group_in_its_standard_setting": "p-3m1", "cell": {"a": 5.914, "b": 5.914, "gamma": 120.0}, "columns": ["element", "x", "y", "height_Å"], "atoms": [["Sr", 0.0, 0.0, 0.0], ["B", 0.3333, 0.6667, -1.719], ["B", 0.6667, 0.3333, 1.719], ["F", 0.3333, 0.6667, -3.059], ["F", 0.2045, 0.409, -1.186], ["F", 0.2045, 0.7955, -1.186], ["F", 0.591, 0.7955, -1.186], ["F", 0.409, 0.2045, 1.186], ["F", 0.7955, 0.2045, 1.186], ["F", 0.7955, 0.591, 1.186], ["F", 0.6667, 0.3333, 3.059]], "relaxed_in": "r²SCAN+rVV10"}, "bulk_crystal": {"cell": {"a": 5.799, "c": 4.705}, "sites": [["Sr", "1a", 0, 0, 0], ["B", "2d", "1/3", "2/3", 0.3863], ["F", "2d", "1/3", "2/3", 0.6772], ["F", "6i", 0.2019, 0.7981, 0.2799]], "relaxed_in": "r²SCAN+rVV10", "starting_structure": "a calculated one from the Alexandria database"}}, "ground_state": {"method": "r²SCAN+rVV10", "program": "dft", "energy_above_hull_meV_per_atom": 42, "magnetic_order": "none"}, "notes_on_the_results": {"notes": ["Where the edges lie is less sure than the gap, since other valleys may come close.", "In HSE06, by the DFT code, at the same positions and without spin–orbit coupling, the layer's gap is 9.71 eV, direct or nearly so. The crystal's gap in HSE06 is 10.21 eV.", "The remaining notes are on the crystal's structure and ground state.", "The crystal's relaxation moved far from the starting structure.", "The crystal lies 42 meV per atom above another structure of this formula, one built by analogy with a form of BaB₂F₈, in space group C2/m.", "Another structure of this formula, in space group Pbca, lies 38 meV per atom below the crystal."]}, "run_times": {"this_property": ["r²SCAN+rVV10 single point, 7 runs (11 atoms): from 6 s to 9 s (both of those: 96 k-points) on 4 vCPUs (AMD EPYC), summing to 53 s.", "r²SCAN+rVV10 relaxation in a fixed cell, 4 runs (11 atoms, 16 k-points, cell with vacuum): from 11 s to 16 s (both of those: 5 steps) on 4 vCPUs (AMD EPYC), summing to 50 s.", "r²SCAN+rVV10 single point with band energies, 2 runs (11 atoms, 16 k-points, cell with vacuum): 6 s (bands at 21 k-points) and 8 s (bands at 26 k-points) on 16 vCPUs (AMD EPYC).", "HSE06 single point with band energies (11 atoms, 16 k-points, bands at 3 k-points, cell with vacuum): 21 s on 16 vCPUs (AMD EPYC).", "HSE06 single point (11 atoms, 48 k-points): 12 s on 16 vCPUs (AMD EPYC).", "Together these used 19 vCPU-minutes."]}}